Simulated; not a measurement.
{"property": "binding of a point defect to a dislocation", "host": "Si", "host_structure": "diamond-cubic", "dislocation": "Lomer edge dislocation", "burgers_vector": "1/2⟨110⟩, 3.85 Å long", "line": "⟨110⟩", "glide_plane": "{001}", "form": "5/7 ring (rings as seen along the line)", "defect": "Cr in place of Si", "series": ["Substitutes for Si, and its vacancy, at the Lomer edge dislocation in Si, by defect", "Cr in place of Si at the dislocations of Si, by dislocation", "Substitutional Cr at the Lomer edge dislocation in diamond-cubic elements, by host"], "definition": "The defect's energy in the perfect crystal less that at its best place found at the core, each over the same cell without it, so that a positive value means attraction. The defect is defined by the atoms added and removed, and may take any shape. The main value has the Fermi level at the middle of each method's own gap, and on each side the charge that HSE06 makes stable there, among those found. The cores' own bands keep their filling.", "cell": "A periodic cell of 560 atoms, 15.4 Å long along the line, has two straight dislocations of opposite sign. Each lies 19 Å from the nearest other, and the cell was strained to cancel its mean stress, except along the line. One dislocation takes the defect.", "method": "Plane-wave PAW DFT in our DFT code, at 0 K, with no vibrations or spin–orbit coupling. Every run has a cutoff of 330 eV (the middle of its fade, and below the program's default for many elements) and Gaussian smearing of 0.01 eV. r²SCAN relaxed the structures, at its own lattice. The values in HSE06 and a dielectric-dependent r²SCAN hybrid (8.5% exact exchange, which is 1/ε∞ in r²SCAN) are single points on those. Each supercell's energy follows our DFT code's search for lower electronic states, magnetic ones included. The reference is a perfect supercell of 576 atoms with the same length along the line. Forces are under 0.02 eV/Å, at the k-point (¼, ¼, ¼). Charged cells have Kumagai and Oba's correction, with r²SCAN's static permittivity (a mean of 11.7), and the two cells are aligned by the potential at the atoms farthest from the cores. A charge counts only where our own test finds its carriers bound to the defect, and not spread through the cell or along a core. A carrier that only a hybrid's own relaxation would trap is missed.", "search": "At the core the learned potential PET-OMat made 65 relaxations, from unlike sites and from random leaps. At each charge of the main search another learned potential relaxed 45 starts. DFT relaxed 22 structures: the lowest of those and some sites picked for their strain or bonding, and at other charges its own lowest and some with a bond opened. The perfect crystal was searched likewise, with 10 in DFT.", "known_errors": "This kind of calculation missed its small check against measurements. In Si, r²SCAN binds neutral O 44% and neutral B 90% more strongly than measured, and neutral Au 53% more weakly, though measurements average over sites. A weaker check of sites, mostly against images of nitride alloys, passed with 9 of 10: in eight cases in GaN, AlN and diamond (four from one experiment) r²SCAN puts the solute on the observed side of the core, as its size alone would, and in GaN it picks the dislocation that gathers more Al, but not the one that gathers more Mg. Binding energies in other hosts, and the charge levels, are unchecked. In 15 repeats, a cell with 1.8 times the atoms changed r²SCAN's binding by 0.025 eV (3%) on average, and by up to 0.08 eV (20%) for a charged dopant in GaAs. In 5, a longer line changed it by 0.016 eV (1%) on average. In 29 random cases, two searches from different seeds, one twice as wide and neither with exchanges of atoms, gave main values within 0.05 eV in 25. For a vacancy and an interstitial in SiC they differed by 0.6 and 0.7 eV (19 and 66%). In 6 cases the energy at some charge differed by over 0.1 eV, so the other charges and the levels are less sure. On 67 bindings in 14 semiconductors, r²SCAN in VASP differed by 0.024 eV (2%) on average, and at most by 0.18 eV (43%), for Cu in InP. That leaves out five in which VASP ended in another spin state, and those in which it gave no value. In 58 tests of r²SCAN, PBEsol and RPBE on small cells, these settings gave forces within 0.5% of those at 600 eV with the default cores.", "doubts": ["Some of these results are doubtful; see the notes after them."], "charge": {"at_the_core": -1, "in_the_perfect_crystal": 0}, "binding_energy_eV": {"r²SCAN": 0.98, "HSE06": 1.24, "dielectric-dependent r²SCAN hybrid": 1.14}, "by_charge": {"+2": {"r²SCAN at the core": "leaves holes in a band", "r²SCAN in the perfect crystal": "leaves holes in a band"}, "+1": {"r²SCAN at the core": "9 Si at 2.44–3.04 Å, 3.0 μB, but not stable while the clean core is neutral, so the core itself may hold these carriers", "r²SCAN in the perfect crystal": "not calculated"}, "0": {"r²SCAN at the core": "4 Si at 2.42–2.53 Å, 4.0 μB", "r²SCAN in the perfect crystal": "4 Si at 2.41–2.42 Å, 2.0 μB"}, "−1": {"r²SCAN at the core": "4 Si at 2.51–2.60 Å, 3.0 μB", "r²SCAN in the perfect crystal": "4 Si at 2.39–2.42 Å, 3.0 μB", "binding_eV": {"r²SCAN": 1.36, "HSE06": 1.54}}, "−2": {"r²SCAN at the core": "4 Si at 2.50–2.59 Å, 4.0 μB, but not stable while the clean core is neutral, so the core itself may hold these carriers", "r²SCAN in the perfect crystal": "leaves electrons in a band"}}, "charge_levels": {"about": "Transitions between the charges that count, in eV above the perfect crystal's valence edge, so with no shallow, hydrogen-like ones. HSE06 has only the charges that r²SCAN makes stable in or near its gap, at the core or in the crystal. The core's are given only within the window in which the clean core stays neutral, as judged by the clean array's bands and by opening a bond to trap two carriers.", "r²SCAN": {"crystal's_gap": 0.77, "in_the_perfect_crystal": {"0/−1": 0.77}, "window": [0.21, 0.54], "at_the_core": "none found", "binding_eV_with_the_Fermi_level_at_the_window's_ends": [0.8, 1.13]}, "HSE06": {"crystal's_gap": 1.15, "in_the_perfect_crystal": {"0/−1": 0.88}, "window": [0.23, 0.93], "at_the_core": "none found", "binding_eV_with_the_Fermi_level_at_the_window's_ends": [0.89, 1.54]}}, "by_place": {"about": "r²SCAN's binding at each unlike place that it relaxed, with the charge 0 there and in the perfect crystal. It leaves out 2 where the defect didn't hold that charge or the other dislocation changed, which may be lower. ", "columns": ["x from the core's middle (Å)", "y", "the clean site's volume (% over the crystal's)", "nearest atoms", "binding (eV)"], "rows": [[-4.4, 0.9, 1.9, "4 Si at 2.42–2.53 Å, with 4 μB, for 2 in the crystal"], [-2.3, 2.0, -7.1, "5 Si at 2.33–2.72 Å", 0.43], [1.7, 5.1, -10.9, "9 Si at 2.26–2.74 Å", 0.12], [0.9, 4.5, -10.9, "5 Si at 2.31–2.75 Å", 0.07], [-9.6, -7.5, -0.1, "4 Si at 2.39–2.44 Å", 0.06, "between the dislocations"], [1.7, 3.9, -10.9, "9 Si at 2.31–2.71 Å", 0.0]]}, "structures_in_r²SCAN": {"about": "Of the main states. Atoms are given in Å from the guest, with z along the line, and at the core y normal to {001}. The crystal's nearest neighbours are 2.36 Å apart. A Löwdin charge depends on its basis, and suits only a comparison of the two places.", "clean_core": {"period_ang": 3.85, "in_7.70_ang_of_line": {"rings_of_3_4_5_or_7_atoms": {"5": 4, "7": 4}, "atoms_without_their_four_usual_neighbours": {}}, "shortest_and_longest_bonds_ang": {"Si–Si": [2.27, 2.56]}, "least_and_greatest_bond_angle_deg": [96, 129]}, "at_the_core": {"ang_from_the_core's_middle": 2.9, "side": "away from the extra half-plane (stretched)", "clean_site's_Voronoi_volume_percent_over_the_crystal's": 20.7, "clean_site's_neighbours": {"Si": 4}, "electron's_potential_energy_at_the_clean_site_over_the_far_atoms'_eV": -0.7, "nearest_atoms": "4 Si at 2.51–2.60 Å", "ang_off_its_site": 0.21, "host_atoms_that_moved_over_0.3_bonds": 0, "Lowdin_charge_e": 0.81, "moment_added_to_the_cell_muB": 3.0, "guest's_Hirshfeld_moment_muB": 3.4, "charge_correction_eV": 0.06, "atoms": ["Cr 0.00 0.00 0.00", "Si 0.00 -1.68 1.86", "Si 0.00 -1.68 -1.86", "Si 2.40 0.98 0.00", "Si -2.40 0.98 0.00", "Si 0.00 -0.21 -3.80", "Si 0.00 -0.21 3.80", "Si 2.72 2.36 -1.90", "Si -2.72 2.36 -1.90", "Si -2.72 2.36 1.91", "Si 2.72 2.36 1.91", "Si -1.96 -3.12 1.92", "Si -1.96 -3.12 -1.92", "Si 1.96 -3.12 -1.92", "Si 1.96 -3.12 1.92"]}, "in_the_perfect_crystal": {"nearest_atoms": "4 Si at 2.41–2.42 Å", "ang_off_its_site": 0.0, "host_atoms_that_moved_over_0.3_bonds": 0, "Lowdin_charge_e": 0.72, "moment_added_to_the_cell_muB": 2.0, "guest's_Hirshfeld_moment_muB": 2.75, "relaxation_volume_from_the_cell's_pressure_ang3": 3.4, "atoms": ["Cr 0.00 0.00 0.00", "Si 1.14 -0.81 1.97", "Si 1.14 -0.81 -1.97", "Si 0.00 2.41 0.00", "Si -2.28 -0.81 0.00", "Si 0.00 0.00 3.86", "Si 0.00 0.00 -3.86", "Si -1.12 3.15 1.93", "Si -3.34 0.00 1.93", "Si -1.12 3.15 -1.93", "Si -3.34 0.00 -1.93", "Si 2.23 3.15 0.00", "Si 3.35 0.00 1.93", "Si -2.23 -3.16 0.00", "Si 3.35 0.00 -1.93", "Si 1.12 -3.16 1.93", "Si 1.12 -3.16 -1.93"]}}, "notes_on_the_results": {"doubts": ["So whatever happens over about 5 Å from a core may owe more to the cell than to a lone dislocation."]}, "run_times": ["r²SCAN relaxation of the host alone in the dipole's cell, with a search for lower electronic states, in our DFT code (560 atoms): 302 s on 32 vCPUs (AMD EPYC).", "a search of a defect's sites and shapes, with the learned potential PET-OMat, 2 runs (560 to 576 atoms): 249 to 380 s each on 16 vCPUs (AMD EPYC).", "r²SCAN relaxation of the defect in the dipole's cell, with a search for lower electronic states, in our DFT code, 22 runs (560 atoms): 45 to 167 s each on one H100.", "relaxations with a learned potential, and not DFT, 9 runs (560 to 576 atoms): 4 to 11 s each on one shared H100.", "r²SCAN relaxation of the host after the guest has left, in the dipole's cell, with a search for lower electronic states, in our DFT code (560 atoms): 30 s on one H100.", "HSE06 single point of the defect in the dipole's cell, with a search for lower electronic states, in our DFT code, 4 runs (560 atoms): 65 to 133 s each on one H100.", "HSE06 single point of the host alone in the dipole's cell, with a search for lower electronic states, in our DFT code (560 atoms): 49 s on one H100.", "r²SCAN relaxation of carriers that the clean core traps, in the dipole's cell, with a search for lower electronic states, in our DFT code, 2 runs (560 atoms): 529 to 591 s each on 32 vCPUs (AMD EPYC).", "dielectric-dependent r²SCAN hybrid single point of the defect in the dipole's cell, with a search for lower electronic states, in our DFT code (560 atoms): 80 s on one H100.", "dielectric-dependent r²SCAN hybrid single point of the host alone in the dipole's cell, with a search for lower electronic states, in our DFT code (560 atoms): 56 s on one H200.", "r²SCAN relaxation of the host alone in the perfect supercell, with a search for lower electronic states, in our DFT code (576 atoms): 321 s on 32 vCPUs (AMD EPYC).", "r²SCAN relaxation of the defect in the perfect supercell, with a search for lower electronic states, in our DFT code, 10 runs (576 atoms): 45 to 142 s each on one H100.", "HSE06 single point of the defect in the perfect supercell, with a search for lower electronic states, in our DFT code, 2 runs (576 atoms): 64 to 73 s each on one H100.", "HSE06 single point of the host alone in the perfect supercell, with a search for lower electronic states, in our DFT code (576 atoms): 47 s on one H100.", "dielectric-dependent r²SCAN hybrid single point of the defect in the perfect supercell, with a search for lower electronic states, in our DFT code (576 atoms): 166 s on one H100.", "dielectric-dependent r²SCAN hybrid single point of the host alone in the perfect supercell, with a search for lower electronic states, in our DFT code (576 atoms): 56 s on one H200."]}